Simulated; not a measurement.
{"step": "Cu(iPr-amd)* → Cu(CH3CH(CH2)NC(CH3)NCH(CH3)CH3)* + H*", "covered_by": "CH3CH(CH2)CH3*, 5 in the cell, or 2.7 a nm²", "abbreviations": {"CH3CH(CH2)CH3": "isobutyl, C4H9", "iPr-amd": "N,N'-diisopropylacetamidinate, C8H17N2"}, "face": "θ-CuAl₂(001)", "about": "Part of a network of reactions for the thermal atomic layer deposition of CuAl2 on itself. The slab was cut from the crystal at rev-vdW-DF2's lattice (a = 6.044, c = 4.870 Å), and is 7.1 Å thick, with its lowest 55% of atoms held and Al outermost. In rev-vdW-DF2 it had the lowest surface energy of 29 endings of 9 low-index faces that aren't polar, each in its smallest cell, at chemical potentials midway between those of the film's equilibria with its two neighbouring solids. In rev-vdW-DF2's tests of this slab with Cl, CO and an adatom, a finer k-mesh than the energies' moved an energy of adsorption by up to 0.07 eV (5.8%), a wider cell (where the site was the same) by 0.02 eV (1.8%), and more held layers by 0.10 eV (8.0%), where the percentages are of those energies' mean size. The film is taken to be this form of the crystal, though it may grow in another, or be amorphous.", "method": "Plane-wave PAW DFT in our DFT code. rev-vdW-DF2 made the structures and vibrations, from starts that learned potentials proposed, and r²SCAN+rVV10, optB88-vdW and RPBE are single points on those structures. optB88-vdW is close kin to rev-vdW-DF2, so their agreement shows little. RPBE has no dispersion, so it binds large fragments too weakly, to the slab and to each other. A star marks what is adsorbed. Energies are electronic, with no zero-point energy unless they say so. PET-MAD ran with D3 dispersion. The slab is Al80Cu30, with its lowest 60 atoms held, in a cell of 1.83 nm² by 25 Å, with a dipole correction. Its k-mesh is 2×2 shifted for structures and 3×3 for energies, which are extrapolated from a Gaussian smearing of 0.2 eV. Each energy had a search for lower electronic states. rev-vdW-DF2's also tested for a magnet, and the other methods have spin only where it found one. In a bond or a structure the slab's atoms are marked (s) and the layer's (l), and z is from the slab's highest atom under the layer alone. Atoms count as bonded within 1.22 times the sum of their covalent radii plus 0.1 Å, and hollows of different stacking aren't told apart. Wavenumbers are with the slab held still, so by the reduced mass the stretch of a bond to one of its atoms is too low, by up to about half where that atom is much the lighter. The layer is held still too, so the stretch of a heavy atom's bond to one of its light atoms can be several times too low. The layer's copies are spectators, and whatever the equation names is added to them. Every structure has that same count, which stay whole on the slab but are arranged anew, and its energy is taken against the layer alone, as its own search arranged it, which needn't be the lowest way. What is added can squeeze the spectators into the rest of a small cell, which can cost more than on a wide face at this coverage. Only a metal atom that is added, bare or in a complex, may bond to spectators, and not if one of its ligands is their like. Any other bond to one counts as another species, and so as another step. Whether such a layer would form, or last at a process's temperature, isn't tested here. Each reactant and product is at its lowest found, in a cell of its own with the whole layer. But Cu(iPr-amd)* was sought by landing the free molecule, so a lower form may lie behind a barrier. A path may pass through such a form, and the values still count from the given one.", "the_layer_alone_in_rev-vdW-DF2": {"copies_by_their_bonds": {"C to 1 Al": 5}}, "search": "The learned potential PET-MAD began 18 scans and 40 guesses with the bonds half made, tried tops in 112 further arrangements of the spectators, and refined the lowest. A further search put DFT's top on the clean face among the spectators. DFT tried only the lowest few paths, and a lower one may exist. Moves between sites, of the spectators too, are taken to be faster than the step.", "known_errors": ["Against 15 barriers of small molecules on Ru, Rh, Ir and NiAl, derived from measurements (three are those of functionals that match molecular beams, one of them RPBE), the mean absolute error was 0.41 eV (46% of the mean size) in rev-vdW-DF2, 0.50 (55%) in r²SCAN+rVV10, 0.35 (39%) in optB88-vdW and 0.16 (18%) in RPBE. On average rev-vdW-DF2 put the 7 from the gas 0.56 eV (77%) too low, the 5 splittings on the surface 0.29 eV (31%) too low and the 3 recombinations 0.28 eV (22%) too high. In rev-vdW-DF2, 29 differences between them of over 0.2 eV (0.87 on average) were 58% off, and 86% had the right sign. So rev-vdW-DF2 missed our pass mark (0.2 eV and 25%, with differences under 50% off and 85% right in sign). RPBE met it. Trends between faces are barely tested. No measured case had a halogen, a precursor or a large ligand, or was on Mo or a silicide.", "In all 26 whole reactions that were checked against tabulated enthalpies (of metal halides, carbonyls and RuO₄), all four methods put the way from the gaseous precursor to the film too far uphill, by a mean 1.6 to 1.9 eV a molecule (47% to 57% of the mean size). Their spread doesn't show this error, and how it's shared among the steps is unknown.", "That check is of clean faces. Among spectators only two values were checked, water's binding among O on Ru and CO's barrier to burning among O on Rh (with 0.44 of a layer, against the measured 0.5), and the mean absolute error was 0.18 eV (20% of the mean size) in rev-vdW-DF2, 0.33 (37%) in r²SCAN+rVV10, 0.18 (21%) in optB88-vdW and 0.27 (30%) in RPBE. These are too few for a pass.", "A lower arrangement may exist. A fragment that is no step's reactant has seldom had such a start.", "Of 161 random states and tops on covered faces, a search twice as long from another seed found one lower by over 0.1 eV for 29 (18%), by 1.12 eV at most, and only a higher one for 25. It found one for 1 of the 2 that had none.", "In 14 random cases with no spin in the narrower cells, VASP's r²SCAN+rVV10 gave the saddles' heights over their two ends within 0.008 eV of this program's on average (1.0% of their mean size), and 0.04 eV at worst."], "outcome": "The top is a saddle that was converged on DFT's forces, with a negative curvature along its mode. DFT relaxations from its two sides gave the structures before and after it. Those could stop at 0.05 eV/Å, so either may be a shelf and no true minimum.", "top_above_the_reactants_eV": {"covered": {"rev-vdW-DF2": 1.79, "r²SCAN+rVV10": 1.81, "optB88-vdW": 1.9, "RPBE": 1.9, "range": "0.11 eV, 6% of their mean size (0.11 eV without RPBE)"}, "clean": {"rev-vdW-DF2": 1.45, "r²SCAN+rVV10": 1.47, "optB88-vdW": 1.51, "RPBE": 1.59}}, "top_above_the_free_molecule_eV": {"covered": {"rev-vdW-DF2": -2.67, "r²SCAN+rVV10": -3.07, "optB88-vdW": -2.87, "RPBE": 0.06, "range": "3.13 eV, 144% of their mean size (0.40 eV without RPBE)", "signs": "differ, but only by RPBE's"}, "clean": {"rev-vdW-DF2": -2.87, "r²SCAN+rVV10": -3.21, "optB88-vdW": -2.92, "RPBE": -1.28}}, "rise_of_the_top_from_the_clean_face_eV": {"rev-vdW-DF2": 0.2, "r²SCAN+rVV10": 0.14, "optB88-vdW": 0.06, "RPBE": 1.34, "range": "1.28 eV, 294% of their mean size (0.14 eV without RPBE)", "signs": "agree"}, "entrance": "PET-MAD pressed the molecule through the layer onto the slab and lifted it off in several ways, and DFT relaxed only the highest point of the lowest one or two, with the height of its centre held and springs that keep its bonds from stretching far, which can raise it. A point whose layer then moved by over 0.8 Å is passed over, so the easiest way in may be lower. It lay 6.7 Å from the slab, and at -0.28 eV against the free molecule in rev-vdW-DF2. So no clear barrier over the gas was seen, but the potential may hide one further in. The layer moved by up to 0.4 Å in that relaxation, so a point further in may lie higher.", "rates": {"about": "By transition-state theory, at kT/h over the highest in free energy of the top and the two sides, with no tunnelling, diffusion or count of equivalent paths. Where two fragments meet, a constant is per site, and is to be multiplied by both coverages. The adsorbate's atoms vibrate harmonically on a rigid slab, with imaginary modes and those under 50 cm⁻¹ raised to that, which understates the entropy of what is loosely bound. They leave out the layer's own vibrations and the entropy of its arrangements. The products apart have no energy here, so no rise to them is counted.", "°C": [200, 300, 400], "forward": {"rev-vdW-DF2_zero_point_change_to_the_top_eV": -0.2, "rev-vdW-DF2_prefactor_over_the_top_at_300_°C_per_s": "1.7e+12", "log10_rate_constant_per_s": {"rev-vdW-DF2": [-4.7, -1.7, 0.4], "r²SCAN+rVV10": [-4.9, -1.9, 0.3], "optB88-vdW": [-5.9, -2.7, -0.5], "RPBE": [-5.9, -2.7, -0.4], "range": [1.2, 1.0, 0.9], "range_without_RPBE": [1.2, 1.0, 0.9]}}, "from_the_gas": {"about": "Of an ideal gas that is trapped at every collision, and then either leaves or takes this step, on 15 sites a nm². It assumes a free way to where the path begins, which may be a ready hole in the layer, so the real chance may be orders of magnitude lower.", "collisions_per_site_and_s_at_10_Pa": [5600.0, 5100.0, 4700.0], "log10_chance_per_collision_if_the_way_in_is_free": {"rev-vdW-DF2": [0.0, 0.0, 0.0], "r²SCAN+rVV10": [0.0, 0.0, 0.0], "optB88-vdW": [0.0, 0.0, 0.0], "RPBE": [-8.5, -8.4, -8.3], "range": [8.5, 8.4, 8.3], "range_without_RPBE": [0.0, 0.0, 0.0]}}}, "in_rev-vdW-DF2": {"apart": {"Cu(iPr-amd)*": "Cu to 4 Al and 1 Cu; N to 1 Al"}, "along_the_path": {"before": {"eV_against_the_top_on_the_structures_mesh": -1.68, "parting_C25–H27_Å": 1.1, "bonded": "Cu to 4 Al and 1 Cu; N to 1 Al"}, "top": {"eV_against_the_top_on_the_structures_mesh": 0.0, "parting_C25–H27_Å": 1.59, "bonded": "Cu to 4 Al and 1 Cu; N to 1 Al; C to 1 Al; H to 2 Al"}, "after": {"eV_against_the_top_on_the_structures_mesh": -1.2, "parting_C25–H27_Å": 2.94, "bonded": "Cu to 4 Al and 1 Cu; N to 1 Al; C to 1 Al; H to 2 Al"}}, "at_the_top": {"bonds_to_the_slab_Å": {"Cu1–Cu(s)": [2.34], "Cu1–Al(s)": [2.51, 2.55, 2.56, 2.61], "N18–Al(s)": [1.95], "C25–Al(s)": [2.25], "H27–Al(s)": [1.96, 1.96]}, "own_bonds_Å": {"C2–C6": 1.52, "Cu1–N7": 1.92, "C6–N7": 1.33, "N7–C8": 1.47, "C8–C10": 1.53, "C8–C14": 1.53, "C6–N18": 1.35, "N18–C19": 1.48, "C19–C21": 1.54, "C19–C25": 1.52}, "bader_charge_e": -2.01, "bader_charges_e": {"Cu1": -0.49, "C2": 0.02, "C6": 1.02, "N7": -1.12, "C8": 0.36, "C10": 0.01, "C14": 0.02, "N18": -1.36, "C19": 0.33, "C21": 0.02, "C25": -0.44}, "work_function_eV": {"the_layer_alone": 4.11, "with_it": 3.67}, "wavenumbers_cm-1": "1236i 60 79 94 96 109 137 142 149 158 184 203 210 238 247 259 267 283 307 338 378 404 420 449 462 491 524 569 662 682 725 796 833 871 902 909 929 943 983 1005 1009 1033 1076 1104 1118 1120 1157 1162 1188 1300 1307 1319 1332 1344 1353 1354 1362 1402 1414 1420 1423 1430 1434 1436 1447 1451 1468 1493 2803 2926 2936 2946 2947 2951 2967 2992 2992 3005 3009 3011 3030 3031 3033 3071", "to_the_nearest_spectators_Å": ["H28–H(l) 1.91", "H15–H(l) 2.08", "H26–H(l) 2.22"], "structure_Å": "Cu1 0.00 0.00 0.76; C2 2.40 0.33 4.21; H3 1.74 1.10 4.62; H4 3.40 0.77 4.13; H5 2.45 -0.50 4.92; C6 1.91 -0.09 2.84; N7 0.61 -0.07 2.57; C8 -0.38 0.05 3.66; H9 0.12 -0.10 4.63; C10 -1.00 1.45 3.65; H11 -1.49 1.64 2.68; H12 -1.76 1.56 4.45; H13 -0.23 2.22 3.79; C14 -1.42 -1.06 3.53; H15 -0.95 -2.05 3.56; H16 -1.96 -0.98 2.57; H17 -2.15 -0.99 4.34; N18 2.78 -0.41 1.86; C19 4.22 -0.63 2.10; H20 4.49 -1.36 1.30; C21 4.66 -1.36 3.39; H22 3.93 -2.14 3.65; H23 4.81 -0.70 4.25; H24 5.62 -1.86 3.18; C25 5.01 0.64 1.78; H26 4.68 1.51 2.37; H27 4.08 1.29 0.66; H28 6.08 0.50 1.99; Cu(s) 0.21 0.09 -1.57; Al(s) 2.42 -0.17 -0.04; Al(s) 0.25 -2.16 -0.58; Al(s) 0.09 2.29 -0.48; Al(s) -2.17 -0.07 -0.51; Al(s) 5.60 0.63 -0.39; Al(s) 3.23 2.50 -0.62; H(l) 7.40 -0.87 2.16; H(l) 0.93 -2.79 4.09; H(l) 4.10 3.38 3.40"}}, "doubts": ["Some of these results are doubtful; see the notes after them."], "notes_on_the_results": {"doubts": ["Cu(iPr-amd)*, with the layer, moves an atom of the slab by about 0.88 Å, so it doesn't simply lie on the face as that was cut.", "The top, with the layer, moves an atom of the slab by about 0.92 Å, so it doesn't simply lie on the face as that was cut.", "The top is taken against the reactant's rearranged layer too."]}, "run_times": ["a search for a fragment's layers with the learned potential PET-MAD (266 atoms): 10,090 s on 16 vCPUs (AMD EPYC).", "anneals by molecular dynamics, and relaxations with a learned potential, and not DFT (175 atoms): 129 s on one shared H100.", "relaxations with a learned potential, and not DFT (175 atoms): 1 s on one shared H100.", "rev-vdW-DF2 relaxation of a slab in our DFT code, 5 runs (175 atoms): 218 to 525 s each on 16 vCPUs (AMD EPYC).", "rev-vdW-DF2 single point on a slab in our DFT code, with a search for lower electronic states, 3 runs (175 atoms): 139 to 397 s each on 16 vCPUs (AMD EPYC, Intel Xeon).", "a search for a fragment's poses with the learned potential PET-MAD (138 atoms): 2,123 s on 16 vCPUs (Intel Xeon).", "a search for a step's saddles with the learned potential PET-MAD, 3 runs (138 to 203 atoms): 2,124 to 4,880 s each on 16 vCPUs (AMD EPYC, Intel Xeon).", "a search for a fragment's poses among spectators with the learned potential PET-MAD (203 atoms): 5,353 s on 16 vCPUs (Intel Xeon).", "rev-vdW-DF2 search for a saddle and its ends in our DFT code, with the learned potential PET-MAD choosing the steps, 3 runs (203 atoms): 731 to 2,134 s each on 16 vCPUs (AMD EPYC, Intel Xeon).", "r²SCAN+rVV10 single point on a slab in our DFT code, with a search for lower electronic states (175 atoms): 445 s on 16 vCPUs (Intel Xeon).", "optB88-vdW single point on a slab in our DFT code, with a search for lower electronic states (175 atoms): 298 s on 16 vCPUs (Intel Xeon).", "RPBE single point on a slab in our DFT code, with a search for lower electronic states (175 atoms): 333 s on 16 vCPUs (Intel Xeon).", "rev-vdW-DF2 single point on a slab in our DFT code, with a search for lower electronic states (203 atoms): 588 s on 32 vCPUs (Intel Xeon).", "r²SCAN+rVV10 single point on a slab in our DFT code, with a search for lower electronic states (203 atoms): 180 s on 32 vCPUs (AMD EPYC).", "optB88-vdW single point on a slab in our DFT code, with a search for lower electronic states (203 atoms): 146 s on 32 vCPUs (Intel Xeon).", "RPBE single point on a slab in our DFT code, with a search for lower electronic states (203 atoms): 41 s on 32 vCPUs (AMD EPYC).", "rev-vdW-DF2 force constants of an adsorbate by finite differences in our DFT code, 5 runs (203 atoms): 979 to 2,282 s each on 16 vCPUs (AMD EPYC, Intel Xeon)."]}